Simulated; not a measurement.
{"formula": "Zr6CN2", "space_group": "P-31m", "property": "magnetic moments under pressure", "method": {"name": "r²SCAN, from cells of slightly less and more volume with the shape and atoms relaxed, at 0 K", "program": "dft", "known_error": "In our tests of r²SCAN on three strongly magnetic metals, the net moment's fall with pressure was within 12% of the measured one in two of them, but three times too small in YFe₂, and in 29 crystals whose d ln m/d ln V was 1 or more, another meta-GGA found no magnetic order in half, and typically differed by a factor of two in the rest."}, "caution": "Some of these results are doubtful; see the notes after them.", "structure": {"cell": {"a": 5.704, "c": 5.323}, "sites": [["Zr", "6k", 0.3351, 0, 0.2391], ["C", "1a", 0, 0, 0], ["N", "2c", "1/3", "2/3", 0]], "relaxed_in": "r²SCAN", "starting_structure": "a calculated one from the Alexandria database"}, "values": {"log_moment_slope_with_log_volume": null, "hydrostatic_bulk_modulus_GPa": 150}, "ground_state": {"method": "r²SCAN", "program": "dft", "energy_above_hull_meV_per_atom": 41, "magnetic_order": "ferromagnetic", "kind_of_order_is_decided_in_this_method": false}, "notes_on_the_results": {"notes": ["With 2% less and more volume (steps of 0.02 in ln V), and the shape and atoms relaxed, in the same magnetic order, the pressure changes by +3.14 and −2.87 GPa, which is a bulk modulus of 150 GPa. Each 1% of volume changes a by 0.32% and c by 0.37%.", "The integral of the spin density's size, which is 0.24 μB per atom, changes by +1.94% when squeezed and by −4.06% when stretched. Those make no single slope, as where the spin state changes. The squeezed side alone gives a d ln m/d ln V of −0.97 and the stretched side −2.03, and neither counts as a result.", "The remaining notes are on the crystal's structure and ground state.", "The magnetic order is undecided, since a rougher run with opposed spins, which are slight within the atomic spheres, ended near or below parallel spins and wasn't followed up. DFT often gives a metal weak moments that the real one lacks, so this one's may not be real."]}, "run_times": {"this_property": ["r²SCAN relaxation in a fixed cell, 5 runs (9 atoms, 768 k-points, spin-polarised): from 16 s (1 step) to 36 s (4 steps) on 16 vCPUs (AMD EPYC), summing to 2.1 min."]}}